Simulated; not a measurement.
{"formula": "Rb2OsBr2Cl4", "space_group": "Fmmm", "property": "effective masses", "method": {"name": "r²SCAN+rVV10 without spin–orbit coupling or phonons, as the bare bands' conductivity masses, averaged over each edge's carriers at 300 K", "program": "The DFT code and BoltzTraP2 26.3.1"}, "notes": ["A carrier's mass is the harmonic mean over directions.", "The distance to the next band is the least at one k-point, among the states within 0.1 eV of the edge.", "Spin–orbit coupling on its heavy atoms can change the masses markedly.", "The moments are held in their order, which a real crystal may have lost at 300 K. Another order, even of nearly the same energy, can halve or double a heavy mass.", "Values are capped at 50 mₑ. A heavier mass is only rough, and the interpolation's noise can make it far too light.", "The remaining notes are on the crystal's structure and ground state.", "Without a U, the gap in r²SCAN+rVV10 of a compound with moments on an open d shell can be several times too narrow.", "The magnetic orders were compared without spin–orbit coupling, which is strong on Os, and can change which is lowest.", "r²SCAN+rVV10 can choose the wrong magnetic order, or give one to a crystal that really has none."], "caution": "Some of these results are doubtful; see the notes after them.", "values": {"electron_mass_mₑ": 7.2, "electron_masses_by_direction_mₑ": {"along a": 4.6, "along b": 5.4, "along c": "over 50"}, "electron_density_of_states_mass_mₑ": 8.4, "effective_density_of_conduction_states_at_300_K_per_cm3": 6.1e+20, "distance_to_the_next_conduction_band_of_its_spin_eV": 0.01, "hole_mass_mₑ": 2.2, "hole_masses_by_direction_mₑ": {"along c": 1.4, "along b": 1.6, "along a": "over 50"}, "hole_density_of_states_mass_mₑ": 3.3, "effective_density_of_valence_states_at_300_K_per_cm3": 1.5e+20, "distance_to_the_next_valence_band_of_its_spin_eV": 0.45}, "structure": {"cell": {"a": 9.634, "b": 10.153, "c": 10.307}, "sites": [["Rb", "8f", 0.25, 0.25, 0.25], ["Os", "4a", 0, 0, 0], ["Br", "8h", 0, 0.2466, 0], ["Cl", "8g", 0.2396, 0, 0], ["Cl", "8i", 0, 0, 0.2293]], "relaxed_in": "r²SCAN+rVV10", "starting_structure": "a calculated one from the Alexandria database"}, "ground_state": {"method": "r²SCAN+rVV10", "program": "dft", "energy_above_hull_meV_per_atom": 3, "magnetic_order": "antiferromagnetic"}, "notes_on_the_results": {"notes": ["Electrons: 4.56 mₑ along a, 5.36 along b and 83 along c, with a harmonic mean of 7.18. Their density-of-states mass, with all bands and valleys, is 8.40 mₑ. At the edge's own wavevector, the next band of its spin lies 0.10 eV higher. Among the states within 0.1 eV of the edge, that vertical distance falls to about 0.01 eV.", "Holes: 1.37 mₑ along c, 1.55 along b and 6500 along a, with a harmonic mean of 2.18. Their density-of-states mass, with all bands and valleys, is 3.31 mₑ. At the edge's own wavevector, the next band of its spin lies 0.45 eV lower. Among the states within 0.1 eV of the edge, that vertical distance is no smaller.", "The gap of these bands, 0.30 eV, is well under HSE06's, 1.44, so their edges may be other states than the real ones, or have other shapes.", "The magnetic cell is twice as large as the crystal's primitive cell. That folds the bands, so the next band can be the same one, brought from another wavevector.", "The remaining notes are on the crystal's structure and ground state.", "The crystal's relaxation began in space group I4/mmm with 9 atoms in the primitive cell, and didn't keep that symmetry.", "By the formula's charges, its Os has four 5d electrons, and in an octahedron spin–orbit coupling usually leaves such an ion with no moment (J = 0). So the real crystal may well have no moments on Os, and no order of them. In our tests K₂OsBr₆ and Ba₂YIrO₆ kept their moments even with the coupling, though both are really non-magnetic (Warzanowski et al., doi:10.1103/PhysRevB.108.125120, 2023; and Hammerath et al., arXiv:1707.06027, 2017)."], "on_the_method": {"known_error": "We have no test on magnets or on bands as narrow as its electrons', whose masses depend strongly on the functional, and whose real carriers often hop as small polarons."}}, "run_times": {"this_property": ["r²SCAN+rVV10 single point with band energies, 5 runs (18 atoms, 72 k-points, spin-polarised): from 17 s (bands at 85 k-points) to 2.0 min (bands at 320 k-points) on 16 vCPUs, summing to 5.8 min.", "BoltzTraP2, band interpolation and Boltzmann transport (18 atoms, 8 bands, 227 irreducible k-points): 5 s on 4 vCPUs (Intel Xeon).", "Together these used 94 vCPU-minutes."]}}